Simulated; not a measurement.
{"formula": "Mg2ZnS3", "space_group": "Cc", "property": "surface energy and band edges", "of": {"face": "(0 1 0)", "termination": "MgZnS2, with Mg2S2 at 1.99 Å beneath it as cut"}, "method": {"name": "r²SCAN on a slab, with HSE06 for the band edges that are marked so", "program": "dft", "known_error": "In our tests on ten faces, ionisation energies were on average 0.4 eV off in HSE06 and 0.8 in r²SCAN, and up to 1.1 and 1.7 too low (MgO), and seven faces' affinities 0.3 and 0.4 eV off on average, and up to 0.9 and 1.2; the surface energy is untested."}, "notes": ["The cut breaks 4.6 Mg–S (2.44 Å) and 4.6 Zn–S (2.35 Å) bonds per nm², for the two new faces together.", "The slab is bare and stoichiometric. A learned potential (PET-OMat) chose its cut and starting positions, from which r²SCAN relaxed it, with its middle held. A reconstruction may have been missed.", "The remaining notes are on the crystal's structure and ground state.", "The gap in r²SCAN is typically 20 to 30% too narrow, by our tests."], "values": {"surface_energy_J_per_m2": 0.61, "ionisation_energy_eV": 6.65, "electron_affinity_eV": 3.06, "ionisation_energy_hse06_eV": 7.07, "electron_affinity_hse06_eV": 2.97, "gap_at_face_eV": 3.6, "tensile_surface_stress_averaged_over_directions_N_per_m": 0.0, "outer_atoms_move_out_from_slab_middle_A": {"S": 0.08, "Mg": -0.31, "Zn": -0.45}}, "structure": {"cell": {"a": 6.821, "b": 11.833, "c": 6.811, "beta": 109.32}, "sites": [["Mg", "4a", 0, 0.0836, 0], ["Mg", "4a", 0.001, 0.2529, 0.5003], ["Zn", "4a", 0.0017, 0.4187, 0.0016], ["S", "4a", 0.3662, 0.4156, 0.1202], ["S", "4a", 0.3795, 0.2439, 0.6211], ["S", "4a", 0.3816, 0.0777, 0.1346]], "relaxed_in": "r²SCAN", "starting_structure": "a calculated one from the Alexandria database", "slab": {"atoms": 36, "thickness_A": 17.7, "surface_cell": {"a": 6.81, "b": 6.82, "gamma": 109.3}}}, "ground_state": {"method": "r²SCAN", "program": "dft", "energy_above_hull_meV_per_atom": 31, "magnetic_order": "none"}, "run_times": {"this_property": ["The learned potential PET-OMat, first guess at the structure, which DFT may not use (12 atoms): 8 s on 4 vCPUs (AMD EPYC).", "The learned potential PET-OMat, screening and relaxations of candidate slabs, 3 runs (at most 128 atoms): from 44 s (1 face) to 5.8 min (15 faces) on 16 vCPUs (AMD EPYC), summing to 8.2 min.", "r²SCAN relaxation in a fixed cell, 7 runs (cell with vacuum): from 11 s (24 atoms, 9 k-points, 4 steps) to 1.8 min (36 atoms, 36 k-points, 4 steps) on 16 vCPUs (AMD EPYC), summing to 5.7 min.", "r²SCAN single point, 8 runs: from 9 s (12 atoms, 45 k-points) to 64 s (24 atoms, 9 k-points, cell with vacuum) on 4 vCPUs, summing to 3.9 min.", "r²SCAN single point, 12 runs: from 14 s (72 atoms, 2 k-points, cell with vacuum) to 4.6 min (72 atoms, 40 k-points, cell with vacuum) on 16 vCPUs, summing to 19 min.", "r²SCAN single point (72 atoms, 6 k-points, cell with vacuum): 4 s on one H100 GPU.", "r²SCAN single point with band energies, 2 runs (cell with vacuum): 49 s (36 atoms, 9 k-points, bands at 20 k-points) and 2.7 min (108 atoms, 6 k-points, bands at 11 k-points) on 16 vCPUs (AMD EPYC).", "r²SCAN single point with band energies (12 atoms, 3×3×3 k-mesh, bands at 1 k-point): 10 s on 4 vCPUs (AMD EPYC).", "HSE06 single point with band energies (12 atoms, 3×3×3 k-mesh, bands at 2 k-points): 15 s on 16 vCPUs (AMD EPYC).", "HSE06 single point, 3 runs (cell with vacuum): from 2.0 min (24 atoms, 4 k-points) to 12 min (72 atoms, 2 k-points) on 16 vCPUs (AMD EPYC), summing to 18 min.", "Together these used 15 vCPU-hours and 4 s of an H100.", "These runs were for 4 cuts of its faces together."]}}